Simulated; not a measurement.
{"formula": "TaRuSb", "space_group": "F-43m", "property": "point defect", "of": {"defect": "Sn on Sb's site"}, "method": {"name": "r²SCAN supercell at one k-point, searched from several starting structures in PBEsol, corrected for its size, and set against HSE06's band edges", "program": "VASP 6.6.1, with our DFT code for the band edges and the permittivity, and pydefect 0.10.1 for the correction", "known_error": "Twenty-four acceptors' levels were 0.26 eV from measured ones on average, and mostly too deep; formation energies were 0.5 eV off for Schottky and Frenkel pairs, nearly all in halides, and a like calculation of neutral oxygen vacancies was 0.8 eV off."}, "notes": ["Charges from +1 to −1 were calculated, in a supercell of 48 atoms whose images lie 10.7 Å apart. There, at one mean-value k-point, away from Γ, VASP relaxed six defect structures with PBEsol, and then, with r²SCAN, the best at each charge that the defect held. A relaxation stops, often at its first step in the second functional, once it is predicted to gain under 4 meV more in the first or 8 meV in the second, and that gain is counted. One that runs out of steps may have up to 50 meV left. The size correction (after Kumagai and Oba) uses a static permittivity of 30.", "This method can miss carriers that trap themselves on low-spin Co in its oxides, so it may miss one on Ru here, and a shallow level may in truth be deep.", "Only the nearest neighbours are listed, so longer bonds may be left out."], "caution": "The crystal's structure or ground state is in some doubt; see the notes after the results.", "structure": {"cell": {"a": 6.153}, "sites": [["Ta", "4a", 0, 0, 0], ["Ru", "4c", 0.25, 0.25, 0.25], ["Sb", "4b", 0.5, 0.5, 0.5]], "relaxed_in": "r²SCAN", "starting_structure": "a calculated one from the Materials Project"}, "values": {"host_band_gap_eV": 1.29, "stable_charges": [0, -1], "transition_levels": [{"charges": "0/-1", "above_valence_band_eV": 0.01, "below_conduction_band_eV": 1.28, "kind": "shallow acceptor"}], "formation_energy_with_fermi_level_at_valence_band_top_eV": {"0": 0.81, "-1": 0.82}, "formation_energy_with_fermi_level_in_mid_gap_eV": 0.17, "growth_for_these_energies": {"favours_the_defect": "most", "chemical_potentials_from_elements_at_0_K_eV": {"Sn": 0.0, "Sb": -0.44}, "in_equilibrium_with": ["elemental Sn", "solid Ta₃Ru from Alexandria", "solid Ta₂Ru₃Sn₂ from OQMD"]}}, "ground_state": {"method": "r²SCAN", "program": "our DFT code", "energy_above_hull_meV_per_atom": 0, "magnetic_order": "none"}, "notes_on_the_results": {"notes": ["Aligned by the mean electrostatic potential, HSE06's valence-band top lies 0.28 eV below r²SCAN's, and its conduction-band bottom 0.16 eV above r²SCAN's, whose gap is 0.86 eV with the supercell's settings. These values leave out spin–orbit coupling, which narrows the ground state's gap by 0.03 eV. Unless it is said below, a deep level stays put while those edges move, so its depth changes by that edge's shift.", "The level (0/−1) is shallow: no deeper state of its hole was found by a search that began in PBEsol, and a hydrogen-like model with a calculated band mass of 0.73 free-electron masses binds it by roughly 0.011 eV.", "At a charge of −1, it has 4 Ru at 2.69 Å and 6 Ta at 3.06 Å, where Sb had 4 Ru at 2.66 Å and 6 Ta at 3.08 Å.", "With the Fermi level less than 0.47 eV below the conduction-band bottom its energy is below zero, so it would form until it had pushed the Fermi level back.", "The remaining notes are on the crystal's structure and ground state.", "Without spin–orbit coupling, a narrow gap in r²SCAN of a compound of Sb, Te, Hg or Tl can be too wide as well as too narrow."]}, "run_times": {"this_property": ["Our DFT code, r²SCAN single point (3 atoms, 6×6×6 k-mesh): 5 s on 4 vCPUs (AMD EPYC).", "Our DFT code, HSE06 single point with band energies (3 atoms, 6×6×6 k-mesh, bands at 3 k-points): 19 s on 16 vCPUs (AMD EPYC).", "Our DFT code, r²SCAN single point with band energies (3 atoms, 7×7×7 k-mesh, bands at 4 k-points): 5 s on 4 vCPUs (AMD EPYC).", "Our DFT code, r²SCAN DFPT Γ-point phonons, permittivity and Born charges with their ground state (3 atoms, 6×6×6 k-mesh, further k-points of its own for the field's response): 13 s on 4 vCPUs (AMD EPYC).", "pydefect, finite-size charge corrections, 5 runs: 2 to 3 s each on 4 vCPUs (Intel Xeon), summing to 11 s.", "Its runs, timed or not, include those on the perfect crystal, and any on an element, but not those behind its hull of competing phases."]}}